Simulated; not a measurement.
{"formula": "AgHgUBr6", "space_group": "P-31c", "property": "magnetic ground state among collinear orders", "method": {"name": "r²SCAN+rVV10", "program": "dft", "known_error": "On compounds of Ce, Yb and the actinides in our tests, it told rightly whether a magnet has a net moment or is an antiferromagnet in 29 of 41, and gave moments to 30 of 43 that have no magnetic order. Its competing phases and elements may have used any of our builds. Put on one zero, their energies agreed within 0.13 meV per atom in nine of ten, but about one magnetic run in fifty ended in another state."}, "notes": ["The moments are spins alone, and a site's is that within a sphere whose radius is about 0.4 of its atom's shortest bond.", "The values with spin–orbit coupling rest on a further run, with no atom moved and the spins started along c. All the others leave it out. A small change in an actinide's spin doesn't show that the coupling matters little.", "A partly filled 5f shell has several states in r²SCAN, and a calculation can end in one that is up to 0.1 eV per atom above the lowest, with another gap and another ranking of the magnetic orders.", "The moments on uranium are the spins alone, without the orbital moment, which opposes the spin and is usually as large or larger. The real moments on uranium, and their order, may be quite different, or they may vanish.", "r²SCAN puts the filled 5f levels of uranium too high and the empty ones too low, so the real gap may be much wider than r²SCAN's, as it was by 1.5 to 2 eV in our tests of three dioxides."], "caution": "Some of these results are doubtful; see the notes after them.", "values": {"magnetic_order": "antiferromagnetic", "kind_of_order_is_decided_in_this_method": true, "net_moment_μB_per_formula_unit": 0.0, "site_moments_μB": {"U": [2.55, -2.55]}, "with_spin_orbit": {"sizes_of_spin_moments_μB": {"U": 2.39}}, "without_it_on_the_same_k_points": {"sizes_of_spin_moments_μB": {"U": 2.55}}, "list_of_orders": [{"order": "the ground state's order (spins opposed in 2/3 of the U–U pairs at 7.00 Å and half at 7.68 Å)", "energy_meV_per_magnetic_atom": -9.2}, {"order": "spins opposed in 2/3 of the U–U pairs at 7.00 Å and 2/3 at 7.68 Å", "energy_meV_per_magnetic_atom": -8.6}, {"order": "spins opposed in 2/3 of the U–U pairs at 7.00 Å and 1/3 at 7.68 Å", "energy_meV_per_magnetic_atom": -7.6}, {"order": "spins opposed in none of the U–U pairs at 7.00 Å and all at 7.68 Å", "energy_meV_per_magnetic_atom": -3.9}, {"order": "parallel spins", "energy_meV_per_magnetic_atom": 0}]}, "structure": {"cell": {"a": 7.004, "c": 13.062}, "sites": [["Ag", "2c", "1/3", "2/3", 0.25], ["Hg", "2b", 0, 0, 0], ["U", "2d", "2/3", "1/3", 0.25], ["Br", "12i", -0.0048, 0.3368, 0.622]], "relaxed_in": "r²SCAN+rVV10", "starting_structure": "a calculated one from the Alexandria database"}, "ground_state": {"method": "r²SCAN+rVV10", "program": "dft", "energy_above_hull_meV_per_atom": 98}, "notes_on_the_results": {"notes": ["By their coarse meshes of k-points, the list's energies can be several meV off.", "The crystal's relaxation moved far from the starting structure.", "The crystal's strongest bonds, judged by their lengths, formed layers before its relaxation, and now form a three-dimensional network.", "Spins are opposed in 2/3 of the U–U pairs at 7.00 Å and in half at 7.68 Å. The spins form (101) layers 0.9 to 4.6 Å apart, two up and two down. With its spins parallel, the net moment is 2.92 μB per formula unit, which counts the spin outside the spheres too.", "This is the lowest state found from 18 collinear starts. The list's distances and energies, per U, are from rougher runs with fewer k-points, on one structure close to the final one. With the two compared states relaxed and with the full k-points, this state lies 8.9 meV per U below parallel spins. The list leaves out further states, from −1.8 up."]}}